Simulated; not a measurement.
{"material": "amorphous SiO₂/largely crystalline HfO₂ with an oxide layer of 50% P and 50% V, at 10.9×10¹⁴ cations/cm²", "family": "thinner and thicker dipole layers between amorphous silica and largely crystalline hafnia", "design": {"dopant": "P", "codopant": "V", "share": 50, "cations": 12}, "added_cations_1e14_per_cm2": {"P": 5.44, "V": 5.44}, "method": "Learned potentials made this structure. NEP89 quenched the two films, and PET-MAD relaxed them, and then, with every mass set to 25 u, melted the middle of the stack at 5000 K, held it at 3200 K for 4.5 ps, cooled it to 1400 K in 9 ps and then to 100 K, and relaxed it. r²SCAN at 500 eV (PAW, Γ point, dipole correction) then relaxed it for up to 12 steps, towards 0.12 eV/Å. Atoms tagged 0 stayed where the potentials put them, and those tagged 2 moved as one body. The undoped stacks' and crystalline oxides' values were calculated beforehand in the DFT code, with the same PAW files. A threshold shift is the vacuum step of a blank, which is the same stack with a layer of HfO₂, less this stack's. In trials with P alone, at eight cations a cell, no chain of bonds joined the silica to the hafnia in 3 of 16 cells. The shift of such a cell is that of two separate faces with the oxide between them, and not of a bonded gate stack. The blank's layer has as many cations as this one. What HSE06 adds to the blank is taken from a blank with eight. No cell was tested for whether bonds still join the silica to the hafnia.", "check_against_measurements": "At this dose the method failed its check. With La, Al and Y, mean shifts from the blank were 0.37 V off, where predicting no shift gives 0.29, though the three came out in the measured order. From the stack with no layer, which wasn't the check's zero, they were 0.20 V off. The measured values were interpolated or scaled from other doses, and the other elements and quantities are unchecked at this one. No measured shift was compared for P. No measured shift was compared for V.", "limits": "There is no silicon channel, gate metal or fixed charge, and the layer was put at the interface by hand. The potentials have no explicit long-range electrostatics. PET-MAD's energies favour large dipoles more than r²SCAN's do, so it probably exaggerates differences between layers. The slab's free faces can set its gap. The melt's height is fixed by an assumed volume for each oxide, which the added thickness mostly repeats.", "note": "This is one small glass. Its step scatters from glass to glass by 0.6 to 1.2 V, depending on the layer, so only the mean of many is a prediction. A state's shares are as the DFT code divides it among the atoms, and another division would give other shares.", "zero_of_the_shifts": "The blank only adds HfO₂ to HfO₂, which should shift nothing, yet its vacuum step lies 0.41 ± 0.05 V from that of the stack with no layer, for an unknown cause. So the zero of these shifts is unsure by about that much, and those from the blank were mostly more negative than the measured ones.", "r2SCAN": {"vacuum_step_hafnia_less_silica_eV": -3.091, "slab_gap_eV": 0.689, "highest_filled_state_shares": {"Si": 0.05, "O": 0.95, "Hf": 0.0, "V": 0.0, "P": 0.0}, "lowest_empty_state_shares": {"Si": 0.0, "O": 0.23, "Hf": 0.03, "V": 0.75, "P": 0.0}, "threshold_shift_V": 1.587, "largest_force_left_eV_per_angstrom": 0.073, "dopants": {"P": {"effective_coordination_number": 3.95, "oxygen_bond_angstrom": 1.534, "share_of_its_oxygens_on_Si": 0.17, "share_of_its_oxygens_on_Hf": 0.43}, "V": {"effective_coordination_number": 4.28, "oxygen_bond_angstrom": 1.757, "share_of_its_oxygens_on_Si": 0.08, "share_of_its_oxygens_on_Hf": 0.46}}, "Si_O_Si_bridges": 46, "oxygens_on_one_Si": 6, "O_O_bonds": 0}, "structure_from_the_learned_potentials": {"cell_angstrom": [10.5, 10.5, 32.0], "elements": "Si O Si O O O O O O Si O O Si O O O Si O O O Si O O O Si O O O O O Si O Si Si Si Si Si Si O O O O O Si Si O O O Si O O Si O Si Si O O Si O Si O O O O Si O O O O O Si O O Hf O O O O O O O O Hf Hf O Hf O O Hf O O O O O O O O O Hf Hf Hf Hf Hf Hf Hf O Hf O O O O O Hf Hf Hf Hf O O O Hf O O O Hf O O O Hf O O O O O Hf Hf O O O O Hf O Hf O O O O O O O V V O O O O O O P V P P O O V O O O O O O O O O O O V P O O O P O P O V O", "tags": "001010011000010001111111000001010000111000110110110101100110010001101110211221221112112121212112221212111221111211212211222211222212122112121221111111111111111111111111111111111111111111", "positions_angstrom": [[4.132, 8.754, 5.946], [2.688, 8.373, 5.245], [8.472, 0.168, 12.268], [7.721, 10.191, 6.308], [8.8, 9.037, 12.026], [3.812, 10.216, 6.554], [1.936, 1.716, 6.065], [3.762, 3.08, 10.111], [4.08, 9.042, 12.37], [5.612, 3.394, 6.658], [0.353, 2.418, 8.155], [10.269, 0.332, 6.661], [8.254, 7.881, 8.482], [9.257, 3.014, 10.321], [8.756, 3.938, 7.917], [3.432, 5.638, 8.365], [9.342, 2.672, 8.748], [1.876, 1.254, 10.681], [5.678, 4.951, 13.467], [6.164, 2.406, 10.677], [3.653, 7.669, 11.619], [5.588, 5.001, 10.434], [7.453, 4.446, 11.819], [1.342, 6.248, 9.919], [0.407, 1.832, 6.616], [3.043, 1.366, 8.334], [9.001, 9.326, 8.465], [4.945, 4.82, 6.235], [0.233, 7.231, 5.566], [10.17, 0.53, 12.06], [9.237, 6.753, 6.005], [3.432, 7.812, 9.98], [8.638, 3.799, 6.29], [2.546, 6.866, 8.99], [3.883, 5.871, 6.81], [1.753, 7.31, 6.092], [0.992, 6.408, 11.498], [5.704, 0.968, 11.302], [4.47, 0.516, 10.307], [9.83, 2.774, 5.789], [2.514, 5.866, 5.914], [5.71, 3.415, 8.263], [9.633, 3.878, 12.83], [1.167, 1.06, 12.13], [7.04, 8.724, 6.089], [6.982, 10.497, 11.416], [1.386, 5.965, 17.437], [8.46, 1.379, 8.27], [5.314, 3.545, 9.849], [8.139, 1.846, 12.409], [4.424, 7.41, 6.835], [8.501, 7.542, 11.55], [5.634, 8.903, 5.284], [6.149, 5.599, 11.914], [8.476, 3.26, 11.758], [9.16, 6.843, 7.628], [8.917, 5.226, 5.577], [3.265, 1.545, 9.895], [8.104, 7.4, 9.972], [3.354, 1.25, 6.766], [6.888, 8.104, 7.61], [9.948, 6.753, 11.748], [7.098, 3.296, 5.993], [4.581, 2.198, 6.254], [8.854, 0.055, 7.42], [2.216, 0.236, 13.05], [4.867, 1.015, 12.744], [1.863, 7.658, 7.712], [7.232, 6.837, 12.242], [4.748, 6.596, 11.991], [3.784, 10.381, 13.189], [8.114, 7.74, 5.342], [9.13, 1.48, 26.701], [6.519, 1.741, 20.962], [8.239, 4.998, 23.035], [6.321, 1.478, 26.751], [9.131, 4.983, 26.699], [0.052, 8.428, 22.661], [1.391, 3.229, 24.94], [3.887, 8.479, 26.702], [5.315, 1.519, 22.652], [6.247, 9.984, 21.368], [1.785, 8.534, 21.314], [10.426, 10.227, 26.328], [8.021, 1.365, 22.82], [4.196, 3.259, 22.628], [3.882, 1.485, 26.697], [5.38, 5.064, 22.868], [7.759, 1.48, 25.228], [2.843, 1.454, 22.987], [3.922, 6.728, 24.742], [1.586, 5.12, 19.674], [9.137, 8.481, 26.702], [7.861, 3.43, 21.082], [7.303, 3.454, 15.006], [3.878, 4.983, 26.703], [6.32, 4.978, 26.752], [3.916, 3.236, 24.742], [6.685, 5.088, 21.272], [5.176, 6.729, 26.328], [3.649, 1.971, 18.671], [2.51, 4.98, 25.226], [9.188, 3.05, 22.579], [9.257, 6.873, 22.653], [4.174, 6.751, 22.701], [6.642, 3.23, 24.939], [10.428, 6.729, 26.324], [10.007, 0.604, 18.405], [0.394, 6.069, 21.826], [0.048, 1.52, 23.078], [2.041, 1.503, 19.553], [9.168, 3.228, 24.745], [0.175, 4.743, 16.468], [1.445, 1.813, 21.449], [7.758, 4.98, 25.228], [4.325, 10.214, 22.627], [9.17, 10.228, 24.744], [1.072, 4.98, 26.749], [2.811, 6.584, 21.274], [9.663, 10.292, 22.594], [1.071, 1.478, 26.755], [6.328, 8.481, 26.754], [6.645, 10.228, 24.936], [5.171, 3.23, 26.326], [5.107, 1.258, 19.645], [7.915, 6.906, 21.169], [6.646, 6.731, 24.941], [5.178, 10.228, 26.326], [1.395, 10.23, 24.94], [3.921, 10.226, 24.745], [7.79, 1.338, 19.327], [9.171, 6.731, 24.742], [2.818, 3.444, 21.181], [2.514, 8.481, 25.228], [2.507, 1.48, 25.229], [3.41, 9.637, 21.016], [0.923, 10.337, 21.447], [1.397, 6.731, 24.934], [7.984, 8.581, 23.0], [10.422, 3.228, 26.328], [0.858, 0.654, 16.282], [7.763, 8.48, 25.229], [1.078, 8.478, 26.751], [2.817, 8.437, 23.143], [0.81, 4.241, 14.623], [3.81, 1.213, 16.788], [5.424, 8.434, 23.055], [7.585, 9.65, 16.421], [5.272, 4.714, 16.433], [1.736, 5.02, 21.512], [7.712, 0.485, 15.504], [5.984, 1.016, 15.594], [9.85, 6.502, 15.656], [8.782, 5.017, 17.167], [7.369, 6.206, 15.382], [0.17, 2.883, 17.337], [1.261, 2.558, 12.867], [9.17, 0.864, 19.711], [6.521, 8.395, 17.632], [8.523, 6.357, 16.405], [10.351, 1.398, 17.021], [8.938, 1.494, 16.308], [8.185, 7.469, 17.381], [6.626, 8.35, 21.662], [5.131, 9.616, 17.022], [1.3, 4.946, 12.251], [0.537, 3.7, 21.938], [5.532, 7.002, 21.144], [8.162, 10.481, 13.973], [6.63, 8.619, 19.211], [4.028, 10.151, 14.823], [5.424, 3.461, 21.006], [6.124, 5.197, 19.158], [9.012, 10.1, 20.575], [9.922, 1.914, 20.55], [4.882, 5.296, 18.063], [0.61, 3.908, 13.141], [2.116, 7.363, 12.156], [1.415, 7.652, 19.384], [3.891, 3.947, 18.43], [1.984, 6.358, 18.809], [2.768, 4.992, 23.116], [4.72, 0.224, 16.077], [5.584, 7.067, 17.365], [6.37, 4.735, 14.999], [3.505, 6.476, 18.611]]}, "structure_after_r2SCAN": {"cell_angstrom": [10.5, 10.5, 32.0], "elements": "Si O Si O O O O O O Si O O Si O O O Si O O O Si O O O Si O O O O O Si O Si Si Si Si Si Si O O O O O Si Si O O O Si O O Si O Si Si O O Si O Si O O O O Si O O O O O Si O O Hf O O O O O O O O Hf Hf O Hf O O Hf O O O O O O O O O Hf Hf Hf Hf Hf Hf Hf O Hf O O O O O Hf Hf Hf Hf O O O Hf O O O Hf O O O Hf O O O O O Hf Hf O O O O Hf O Hf O O O O O O O V V O O O O O O P V P P O O V O O O O O O O O O O O V P O O O P O P O V O", "tags": "001010011000010001111111000001010000111000110110110101100110010001101110211221221112112121212112221212111221111211212211222211222212122112121221111111111111111111111111111111111111111111", "positions_angstrom": [[4.132, 8.754, 5.946], [2.688, 8.373, 5.245], [8.632, 0.022, 12.198], [7.721, 10.191, 6.308], [8.933, 8.891, 11.982], [3.812, 10.216, 6.554], [1.936, 1.716, 6.065], [3.903, 2.932, 10.202], [4.163, 8.905, 12.334], [5.612, 3.394, 6.658], [0.353, 2.418, 8.155], [10.269, 0.332, 6.661], [8.254, 7.881, 8.482], [9.282, 2.97, 10.334], [8.756, 3.938, 7.917], [3.432, 5.638, 8.365], [9.342, 2.672, 8.748], [2.072, 1.012, 10.687], [5.655, 4.828, 13.418], [6.341, 2.298, 10.62], [3.689, 7.541, 11.603], [5.757, 4.88, 10.423], [7.519, 4.31, 11.977], [1.33, 6.242, 9.881], [0.407, 1.832, 6.616], [3.043, 1.366, 8.334], [9.001, 9.326, 8.465], [4.945, 4.82, 6.235], [0.233, 7.231, 5.566], [10.329, 0.373, 12.023], [9.237, 6.753, 6.005], [3.439, 7.777, 9.993], [8.638, 3.799, 6.29], [2.546, 6.866, 8.99], [3.883, 5.871, 6.81], [1.753, 7.31, 6.092], [1.026, 6.298, 11.46], [5.869, 0.838, 11.187], [4.665, 0.4, 10.156], [9.83, 2.774, 5.789], [2.514, 5.866, 5.914], [5.71, 3.415, 8.263], [9.749, 3.719, 12.849], [1.331, 0.888, 12.112], [7.04, 8.724, 6.089], [7.164, 10.388, 11.313], [1.592, 6.025, 17.131], [8.46, 1.379, 8.27], [5.425, 3.435, 9.851], [8.292, 1.691, 12.443], [4.424, 7.41, 6.835], [8.563, 7.412, 11.518], [5.634, 8.903, 5.284], [6.214, 5.492, 11.899], [8.542, 3.134, 11.794], [9.16, 6.843, 7.628], [8.917, 5.226, 5.577], [3.409, 1.415, 9.87], [8.13, 7.334, 9.957], [3.354, 1.25, 6.766], [6.888, 8.104, 7.61], [9.977, 6.577, 11.751], [7.098, 3.296, 5.993], [4.581, 2.198, 6.254], [8.854, 0.055, 7.42], [2.372, 0.134, 13.106], [5.013, 0.868, 12.62], [1.863, 7.658, 7.712], [7.282, 6.732, 12.228], [4.786, 6.457, 11.93], [3.943, 10.258, 13.135], [8.114, 7.74, 5.342], [9.229, 1.46, 26.4], [6.623, 1.711, 20.692], [8.347, 4.98, 22.743], [6.42, 1.457, 26.45], [9.23, 4.962, 26.398], [0.151, 8.408, 22.384], [1.49, 3.208, 24.639], [3.986, 8.458, 26.401], [5.414, 1.502, 22.389], [6.342, 9.991, 21.106], [1.889, 8.536, 21.029], [10.524, 10.207, 26.027], [8.121, 1.344, 22.54], [4.293, 3.236, 22.334], [3.98, 1.465, 26.396], [5.479, 5.054, 22.592], [7.858, 1.459, 24.927], [2.938, 1.454, 22.693], [4.021, 6.708, 24.441], [1.697, 5.155, 19.367], [9.236, 8.46, 26.401], [7.962, 3.394, 20.81], [7.382, 3.365, 14.937], [3.977, 4.962, 26.402], [6.419, 4.958, 26.452], [4.015, 3.215, 24.441], [6.81, 5.044, 21.01], [5.274, 6.709, 26.027], [3.735, 1.945, 18.422], [2.609, 4.96, 24.925], [9.3, 3.029, 22.287], [9.368, 6.851, 22.352], [4.295, 6.742, 22.405], [6.74, 3.209, 24.638], [10.527, 6.709, 26.023], [10.13, 0.616, 18.147], [0.494, 6.056, 21.518], [0.141, 1.498, 22.802], [2.131, 1.457, 19.296], [9.266, 3.208, 24.444], [0.369, 4.746, 16.259], [1.539, 1.797, 21.166], [7.857, 4.959, 24.927], [4.458, 10.175, 22.327], [9.269, 10.207, 24.443], [1.171, 4.959, 26.448], [2.919, 6.57, 20.992], [9.758, 10.27, 22.301], [1.17, 1.458, 26.454], [6.426, 8.46, 26.453], [6.744, 10.208, 24.635], [5.27, 3.209, 26.025], [5.17, 1.244, 19.426], [8.04, 6.858, 20.86], [6.745, 6.71, 24.64], [5.277, 10.207, 26.025], [1.494, 10.209, 24.639], [4.02, 10.206, 24.444], [7.891, 1.34, 19.038], [9.27, 6.71, 24.441], [2.916, 3.445, 20.872], [2.613, 8.46, 24.927], [2.606, 1.459, 24.928], [3.516, 9.62, 20.723], [1.01, 10.321, 21.171], [1.496, 6.711, 24.633], [8.075, 8.554, 22.663], [10.52, 3.208, 26.027], [1.277, 0.736, 16.254], [7.862, 8.459, 24.928], [1.177, 8.457, 26.45], [2.927, 8.427, 22.847], [1.042, 4.149, 14.487], [4.089, 1.19, 16.58], [5.536, 8.403, 22.715], [7.894, 9.762, 16.472], [5.35, 4.718, 16.269], [1.849, 5.005, 21.208], [7.996, 0.462, 15.379], [6.254, 0.942, 15.412], [9.982, 6.431, 15.38], [8.976, 5.003, 16.993], [7.491, 6.138, 15.225], [0.376, 2.929, 17.199], [1.397, 2.42, 12.77], [9.269, 0.868, 19.43], [6.776, 8.38, 17.54], [8.688, 6.309, 16.187], [10.644, 1.437, 16.84], [9.34, 1.498, 15.946], [8.399, 7.461, 17.139], [6.755, 8.318, 21.247], [5.422, 9.615, 16.956], [1.366, 4.777, 12.069], [0.637, 3.688, 21.65], [5.638, 6.974, 20.828], [8.334, 10.249, 13.916], [6.918, 8.556, 19.163], [4.316, 9.998, 14.742], [5.532, 3.437, 20.753], [6.292, 5.128, 18.927], [9.11, 10.101, 20.286], [10.016, 1.909, 20.285], [5.004, 5.259, 17.884], [0.744, 3.765, 13.026], [2.166, 7.204, 12.173], [1.567, 7.686, 19.088], [4.003, 3.926, 18.254], [2.14, 6.393, 18.524], [2.856, 4.971, 22.82], [5.008, 0.166, 15.942], [5.827, 7.089, 17.269], [6.48, 4.669, 14.877], [3.669, 6.484, 18.377]]}, "run_times": ["melt and quench of 2 cells with the learned potential PET-MAD, 64 runs (186 atoms): 2,482 to 6,458 s each on 4 vCPUs (AMD EPYC, Intel Xeon).", "r²SCAN relaxation, 127 runs (186 atoms): 178 to 1,046 s each on 16 vCPUs (AMD EPYC, Intel Xeon).", "HSE06 single point, 4 runs (186 atoms): 775 to 1,343 s each on 16 vCPUs (AMD EPYC, Intel Xeon)."]}